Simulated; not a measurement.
{"formula": "C18H18Br2N2O2", "space_group": "P-1", "property": "Bader charges", "method": {"name": "r²SCAN+rVV10, with Bader's analysis of the density", "program": "our DFT code", "known_error": "In our tests on over 100 crystals, our DFT code's and VASP's mean charges of an element differed by 0.01 e in the median, and by about 0.3 e at most, in perchlorates, where our DFT code's match a calculation with all the electrons."}, "notes": ["Sites are numbered by element in the order of the structure's list, and are given only where an element's atoms differ by 0.05 e or more.", "A Bader charge is not an oxidation state: in a salt it's usually smaller, and in an alloy it also counts how the atoms share the space.", "Our own script averages the atoms' charges, and gives any maximum of the density on a bond between two like atoms of a non-metal or metalloid to those atoms.", "The remaining notes are on the crystal's structure and ground state.", "In a crystal of molecules, the gap in r²SCAN+rVV10 was typically 35 to 45% narrower than by G₀W₀ in our tests."], "structure": {"cell": {"a": 5.001, "b": 8.162, "c": 10.482, "alpha": 95.71, "beta": 100.63, "gamma": 94.23}, "sites": [["C", "2i", 0.0228, 0.2395, 0.0226], ["C", "2i", 0.0578, 0.8343, 0.7646], ["C", "2i", 0.0728, 0.9899, 0.5687], ["C", "2i", 0.0909, 0.1314, 0.3675], ["C", "2i", 0.1184, 0.392, 0.847], ["C", "2i", 0.135, 0.671, 0.2263], ["C", "2i", 0.1962, 0.3459, 0.9715], ["C", "2i", 0.2257, 0.8273, 0.0551], ["C", "2i", 0.3049, 0.7828, 0.1797], ["H", "2i", 0.108, 0.1105, 0.628], ["H", "2i", 0.1319, 0.2504, 0.4294], ["H", "2i", 0.2505, 0.4775, 0.8084], ["H", "2i", 0.2733, 0.9461, 0.5658], ["H", "2i", 0.2902, 0.0892, 0.3592], ["H", "2i", 0.3126, 0.2019, 0.1827], ["H", "2i", 0.358, 0.9139, 0.0184], ["H", "2i", 0.3919, 0.3943, 0.0312], ["H", "2i", 0.4981, 0.8355, 0.2391], ["O", "2i", 0.3087, 0.8347, 0.7912], ["N", "2i", 0.1075, 0.201, 0.1505], ["Br", "2i", 0.2559, 0.6026, 0.3942]], "relaxed_in": "r²SCAN+rVV10", "starting_structure": "a measured one from the Crystallography Open Database"}, "values": {"mean_charges_e": {"C": 0.2, "H": 0.1, "O": -1.27, "N": -1.34, "Br": -0.1}, "charges_of_unlike_sites_e": {"C1": 0.39, "C2": 1.5, "C3": 0.04, "C4": -0.01, "C5": 0.01, "C6": -0.13, "C7": 0.0, "C8": 0.01, "C9": 0.01, "H1": 0.0, "H2": 0.05, "H3": 0.08, "H4": 0.01, "H5": 0.03, "H6": 0.5, "H7": 0.08, "H8": 0.06, "H9": 0.08}, "mean_basin_volumes_Å3": {"C": 9.3, "H": 5.9, "O": 18.1, "N": 13.5, "Br": 37.8}}, "ground_state": {"method": "r²SCAN+rVV10", "program": "our DFT code", "energy_above_hull_meV_per_atom": 215, "magnetic_order": "none"}, "notes_on_the_results": {"notes": ["The remaining notes are on the crystal's structure and ground state.", "Its volume ends 7% smaller than in the measured structure from which it began. The calculation leaves out thermal and zero-point expansion."]}, "run_times": {"this_property": ["Our DFT code, r²SCAN+rVV10 single point with Bader charges (42 atoms, 96 k-points): 29 s on 16 vCPUs (Intel Xeon)."]}}